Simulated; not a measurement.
{"formula": "PbTe", "space_group": "Fm-3m", "property": "dielectric response", "method": {"name": "r²SCAN perturbation theory for the field, and r²SCAN+rVV10 finite displacements for the vibrations, at 0 K", "program": "dft", "known_error": "In our tests of r²SCAN on salts of Pb or Bi, without spin–orbit coupling, the static permittivity was typically 17% from the measured one and up to 68% (12 crystals), and the electronic permittivity was typically 26% too low where it was over 10 (6 crystals)."}, "notes": ["The indices and the reflectance, at normal incidence, hold well below the gap and above the vibrations, and the polarisability is by Clausius and Mossotti's relation.", "The listed frequencies are harmonic, at Γ and transverse, with each degenerate set given once. Stability away from Γ wasn't calculated.", "The remaining notes are on the crystal's structure and ground state.", "The ground state's two gaps alone don't show whether spin–orbit coupling has inverted the bands.", "Without spin–orbit coupling, the gap in r²SCAN+rVV10 of a compound of Pb, Bi or Po can be far wider than the real one, as it is in PbTe and Bi₂Te₃.", "With spin–orbit coupling a gap in r²SCAN+rVV10 is usually too narrow, unless the bands are inverted, so it needn't be nearer the real one than the gap without."], "caution": "Some of these results are doubtful; see the notes after them.", "structure": {"cell": {"a": 6.492}, "sites": [["Pb", "4a", 0, 0, 0], ["Te", "4b", 0.5, 0.5, 0.5]], "relaxed_in": "r²SCAN+rVV10", "starting_structure": "a calculated one from the Materials Project"}, "values": {"static_permittivity": 278, "electronic_permittivity": 23.4, "ionic_permittivity": 254, "refractive_index": 4.84, "principal_refractive_indices": [4.841, 4.841, 4.841], "birefringence": 0.0, "reflectance_below_the_gap": 0.432, "electronic_polarisability_Å3_per_formula_unit": 14.4, "static_permittivity_tensor": [[278, 0, 0], [0, 278, 0], [0, 0, 278]], "electronic_permittivity_tensor": [[23.4, 0, 0], [0, 23.4, 0], [0, 0, 23.4]], "born_charges_e": [{"site": "Pb", "mean": 5.77}, {"site": "Te", "mean": -5.77}], "infrared_active_frequencies_cm-1": [35], "permittivity_that_each_adds": [254], "other_optical_frequencies_cm-1": [], "highest_polar_longitudinal_frequency_cm-1": 119}, "measured": ["The measured highest zone-centre phonon that isn't an LO mode is 31.7 cm⁻¹, a transverse optical mode, at 300 K (quoted by Zhang et al., Physical Review B, 2009).", "The measured electronic permittivity is 33, from the infrared refractive index (quoted by Egerton, thesis, 1968).", "A measured frequency includes anharmonicity, which a harmonic one leaves out, and a mode that the measurement doesn't see can lie higher.", "Measured: electronic permittivity 32.8 (low temperature).", "Measured: electronic permittivity 34.2 (5.6e+16 carriers per cm³, 300 K, p-type).", "Measured: electronic permittivity 32.8.", "Measured: highest zone-centre phonon 31.69 cm⁻¹ (300 K, zone-centre TO phonon).", "Measured: highest zone-centre phonon 31.46 cm⁻¹ (rocksalt, 296 K, inelastic neutron scattering).", "Measured: refractive index 5.48 (at 18520 nm).", "Measured: refractive index 5.5 (infrared).", "Measured: static permittivity 400 (300 K, paraelectric; small-field value at 77 K about twice as large).", "Measured: static permittivity 428 (298 K).", "Measured: static permittivity 425 (rock-salt).", "Measured: zone-centre LO phonon 114 cm⁻¹ (unscreened LO frequency).", "Measured: zone-centre LO phonon 110 cm⁻¹.", "Measured: zone-centre LO phonon 112 cm⁻¹."], "ground_state": {"method": "r²SCAN+rVV10", "program": "dft", "energy_above_hull_meV_per_atom": 0, "magnetic_order": "none"}, "notes_on_the_results": {"notes": ["The ions' part of the static permittivity comes from the vibration at 35 cm⁻¹, whose kinetic energy is 62% Te and 38% Pb.", "Spin–orbit coupling more than halves the gap in r²SCAN+rVV10, so these values, which leave it out, may be far off.", "With so narrow a gap the electronic permittivity can be far off.", "The structure's symmetry forbids piezoelectricity.", "The remaining notes are on the crystal's structure and ground state.", "The crystal's relaxation moved far from the starting structure.", "The crystal's relaxation began in space group Pnma with 8 atoms in the primitive cell, and ended within 0.03 Å of the higher symmetry of space group Fm-3m."]}, "run_times": {"this_property": ["r²SCAN+rVV10 finite-difference Γ-point phonons with their ground state (2 atoms, 7×7×7 k-mesh): 23 s on 4 vCPUs (AMD EPYC).", "r²SCAN+rVV10 finite-difference Γ-point phonons with their ground state (2 atoms, 11×11×11 k-mesh): 6 s on 16 vCPUs (AMD EPYC).", "r²SCAN DFPT permittivity and Born charges with their ground state (2 atoms, 7×7×7 k-mesh, 2,016-point k-mesh for the field's response in a reduced basis): 3.8 min on 4 vCPUs (AMD EPYC).", "Together these used 18 vCPU-minutes."]}}